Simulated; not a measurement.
{"formula": "Ti5Ru4Rh", "space_group": "P4/mmm", "property": "electric field gradients and quadrupole couplings", "method": {"name": "r²SCAN", "program": "dft", "known_error": "In our tests on 74 crystals, 83 quadrupole couplings of various elements lay typically 10% from the measured ones, and within 25% four times in five, though small ones can be far off."}, "notes": ["The gradients are for atoms at rest. Vzz is the tensor's principal value of largest size. A coupling is the size of eQVzz/h, for the isotope's tabulated quadrupole moment Q (Stone, IAEA, INDC(NDS)-0833, 2021). A site's number counts its element's sites in the structure's order."], "caution": "Some of these results are doubtful; see the notes after them.", "structure": {"cell": {"a": 3.075, "c": 15.295}, "sites": [["Ti", "1a", 0, 0, 0], ["Ti", "2g", 0, 0, 0.1992], ["Ti", "2g", 0, 0, 0.3979], ["Ru", "2h", 0.5, 0.5, 0.1001], ["Ru", "2h", 0.5, 0.5, 0.3009], ["Rh", "1d", 0.5, 0.5, 0.5]], "relaxed_in": "r²SCAN", "starting_structure": "a calculated one from the Alexandria database"}, "values": {"sites": {"Ti1": {"Vzz_1e21_V_per_m2": -0.17, "asymmetry": 0.0, "Vzz_axis": "along c", "isotope": "49Ti", "quadrupole_coupling_size_MHz": 1.0, "highest_NQR_line_MHz": 0.214}, "Ti2": {"Vzz_1e21_V_per_m2": -0.14, "asymmetry": 0.0, "Vzz_axis": "along c", "isotope": "49Ti", "quadrupole_coupling_size_MHz": 0.845, "highest_NQR_line_MHz": 0.181}, "Ti3": {"Vzz_1e21_V_per_m2": 0.6, "asymmetry": 0.0, "Vzz_axis": "along c", "isotope": "49Ti", "quadrupole_coupling_size_MHz": 3.61, "highest_NQR_line_MHz": 0.773}, "Ru1": {"Vzz_1e21_V_per_m2": 0.07, "asymmetry": 0.0, "isotope": "101Ru", "quadrupole_coupling_size_MHz": 0.758, "highest_NQR_line_MHz": 0.227}, "Ru2": {"Vzz_1e21_V_per_m2": 0.34, "asymmetry": 0.0, "isotope": "101Ru", "quadrupole_coupling_size_MHz": 3.75, "highest_NQR_line_MHz": 1.13}, "Rh": {"Vzz_1e21_V_per_m2": -3.74, "asymmetry": 0.0}}}, "ground_state": {"method": "r²SCAN", "program": "dft", "energy_above_hull_meV_per_atom": 3, "magnetic_order": "none"}, "notes_on_the_results": {"notes": ["At Ti1, a coarser mesh of k-points changes the gradient by 11%.", "At Ru1, Ru2 and Rh, a coarser mesh of k-points may change the gradient by up to a quarter, or by 0.04 × 10²¹ V/m² where it is small."]}, "run_times": {"this_property": ["r²SCAN single point with electric field gradients (10 atoms, 2,888 k-points): 16 s on 16 vCPUs (AMD EPYC).", "r²SCAN single point with electric field gradients (10 atoms, 1,350 k-points): 34 s on 4 vCPUs (AMD EPYC).", "Together these used 6.5 vCPU-minutes."]}}